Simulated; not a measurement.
{"formula": "MgAl2Si6O16", "space_group": "P1", "property": "piezoelectric response", "method": {"name": "r²SCAN, from the Berry phases and stresses of strained cells, the Born charges and the vibrations at Γ, at 0 K", "program": "dft", "known_error": "In our tests of r²SCAN on three crystals like wurtzite, d₃₃ was 2 to 20% from the measured one, and a soft crystal's coefficients, or those whose electrons' and atoms' parts largely cancel, can be much further off."}, "notes": ["The coefficients are the independent ones of one domain, in Voigt's notation, with x along a and y in the plane of a and b. e is for a held strain, and d for a free crystal. Both change sign in the inverted crystal.", "The remaining notes are on the crystal's structure and ground state.", "The gap in r²SCAN is typically 20 to 30% too narrow, by our tests."], "values": {"largest_longitudinal_e_C_per_m2": 0.18, "largest_longitudinal_d_pC_per_N": 2.6, "largest_shear_d_pC_per_N": null, "size_of_hydrostatic_d_pC_per_N": 3.0, "largest_longitudinal_g_mV_m_per_N": 65.0, "largest_thickness_coupling_k2_percent": 0.9, "largest_shear_thickness_coupling_k2_percent": 1.0, "largest_clamped_film_e31f_C_per_m2": 0.2, "largest_harvesting_figure_GPa": 0.92, "e_C_per_m2": {"e11": 0.12, "e12": 0.06, "e13": -0.03, "e14": -0.06, "e15": -0.03, "e16": 0.0, "e21": -0.06, "e22": -0.14, "e23": 0.02, "e24": 0.03, "e25": 0.05, "e26": 0.05, "e31": 0.11, "e32": 0.06, "e33": -0.06, "e34": -0.03, "e35": -0.01, "e36": 0.04}, "d_pC_per_N": null}, "structure": {"cell": {"a": 5.103, "b": 8.197, "c": 8.265, "alpha": 88.02, "beta": 89.12, "gamma": 85.61}, "sites": [["Mg", "1a", -0.0093, -0.0064, 0.0057], ["Al", "1a", 0.0727, 0.0368, 0.6625], ["Al", "1a", 0.7637, 0.7348, 0.1913], ["Si", "1a", 0.1948, 0.4015, 0.5255], ["Si", "1a", 0.2683, 0.2539, 0.189], ["Si", "1a", 0.267, 0.8916, 0.3342], ["Si", "1a", 0.5765, 0.8895, 0.831], ["Si", "1a", 0.7009, 0.5427, 0.6767], ["Si", "1a", 0.765, 0.3877, 0.029], ["O", "1a", 0.0564, 0.8386, 0.2008], ["O", "1a", 0.1326, 0.2325, 0.6097], ["O", "1a", 0.1253, 0.9094, 0.5055], ["O", "1a", 0.2293, 0.3823, 0.3297], ["O", "1a", 0.2721, 0.9643, 0.8332], ["O", "1a", 0.343, 0.071, 0.2556], ["O", "1a", 0.4622, 0.464, 0.593], ["O", "1a", 0.4892, 0.3058, 0.0601], ["O", "1a", 0.5293, 0.7732, 0.3385], ["O", "1a", 0.6112, 0.7278, 0.7257], ["O", "1a", 0.6708, 0.8537, 0.0152], ["O", "1a", 0.7875, 0.4357, 0.8398], ["O", "1a", 0.7772, 0.0251, 0.7731], ["O", "1a", 0.8087, 0.5334, 0.1419], ["O", "1a", 0.9533, 0.5393, 0.5555], ["O", "1a", 0.9974, 0.2367, 0.0783]], "relaxed_in": "r²SCAN", "starting_structure": "a calculated one from the Alexandria database"}, "ground_state": {"method": "r²SCAN", "program": "dft", "energy_above_hull_meV_per_atom": 57, "magnetic_order": "none"}, "notes_on_the_results": {"notes": ["Elastic constants, with the atoms free and no field: C₁₁ = 111, C₁₂ = 26.4, C₁₃ = 30.2, C₂₂ = 93.5, C₂₃ = 16.3, C₃₃ = 66.4, C₄₄ = 34.7, C₅₅ = 35.2 and C₆₆ = 35.8 GPa, among others.", "The longitudinal e is largest in size along (x, y, z) = (−0.42, 0.89, −0.16), at −0.18 C/m². Of that, +0.03 comes from the electrons with the atoms held, and −0.21 from the atoms' shifts, to which the vibration at 1056 cm⁻¹ (77% O and 19% Si, by kinetic energy) gives −0.11.", "A plate's most nearly longitudinal thickness vibration has a coupling k² of up to 0.9%, with the plate's normal along (x, y, z) = (0.20, −0.89, 0.41). Along it, the static permittivity with the cell held is 4.4, and the stiffness against stretching is 66 GPa. A shear thickness vibration's k² is up to 1.0%, with the normal along (x, y, z) = (0.25, −0.57, 0.78). Its motion is along (x, y, z) = (0.19, 0.91, 0.38), with an e of 0.12 C/m² in size and a stiffness at zero field of 33.4 GPa. The static permittivity along that normal is 4.7.", "In a film that its substrate holds in the plane, the transverse coefficient e₃₁,f, which is the charge on its faces for a stretch in the plane, is up to 0.20 C/m² in size, with the film's normal along (x, y, z) = (0.29, −0.33, 0.90). With that normal, e₃₁,f is +0.20 C/m² for a stretch along (x, y, z) = (0.92, 0.36, −0.16), against +0.07 for one across that. Of the +0.20, +0.04 comes from the electrons with the atoms held, and +0.16 from the atoms' shifts, to which the vibration at 66 cm⁻¹ (64% O and 23% Si, by kinetic energy) gives +0.31. The harvesting figure e₃₁,f²/ε is up to 0.92 GPa, with the normal along (x, y, z) = (0.27, −0.34, 0.90), where the film's relative permittivity is 4.9.", "The strain coefficients d are too unsure to count one by one, since together they would change by more than a quarter with C₁₁, C₂₂, … C₆₆ each 1 GPa stiffer and the vibrations stiffer by their likely error. Most of that change comes from the vibrations, the lowest of which is at 52 cm⁻¹. So stiffened, the largest shear coefficient would be 3.6 pC/N. The largest longitudinal d is less sensitive, and is 2.6 pC/N in size, with the field along (x, y, z) = (0.24, −0.92, 0.31). A plate's largest voltage coefficient g is less sensitive, and is 65.0 mV m/N in size, with the field along (x, y, z) = (0.19, −0.93, 0.30). The hydrostatic coefficient, which is the polarisation that an equal pressure on all sides gives, is less sensitive, and is 3.0 pC/N in size.", "Those oversensitive figures came out as follows: the largest shear coefficient 4.9 pC/N."]}, "run_times": {"this_property": ["r²SCAN DFPT Γ-point phonons, permittivity and Born charges with their ground state (25 atoms, 32 k-points, further k-points of its own for the field's response): 96 s on 16 vCPUs (Intel Xeon).", "r²SCAN single point with Berry-phase polarisation, 13 runs (25 atoms, 45 k-points): 10 to 18 s each on 16 vCPUs (Intel Xeon), summing to 2.8 min.", "Together these used 70 vCPU-minutes."]}}